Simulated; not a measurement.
{"formula": "TmAu3", "space_group": "Pmmn", "property": "relaxed structure and ground state", "method": {"name": "r²SCAN", "program": "VASP 6.6.1", "in_general": "The crystal is relaxed with density functional theory in VASP, a plane-wave PAW code, using r²SCAN, a meta-GGA functional, with spin. DFT starts from a learned potential's guess (PET-MAD or PET-OMat) where that lies near the starting structure, and from the starting structure too where the guess goes far. A few collinear magnetic orders are tried wherever a moment survives, and the relaxation keeps the starting symmetry unless such an order lowers it. All this is at 0 K, for perfectly ordered crystals, without zero-point energy, spin–orbit coupling, a Hubbard U or long-range dispersion forces. VASP gives the energies, forces and stresses, and our own optimiser moves the atoms and the cell, with the stress corrected for the finite cutoff.", "caveats": ["Holding 4f in the core leaves false steps in formation energy. Beyond La's own error against measurement, our sesquioxides in plain r²SCAN are bound too weakly by 0.4 eV for each Pr, 0.2 for Nd and 0.1 for Sm, Gd or Lu, and too strongly by 0.1 for Tb to Er and 0.25 for Tm.", "The steps are smaller in halides and alloys. The energy above competing phases mostly cancels these steps. A frozen 4f shell overstates the lanthanides' contraction. In our r²SCAN tests against measured cells, insulators' volumes were typically 2% too large with Pr or Nd and 1 to 2% too small with Dy to Tm, against 0.5% too large with Y, La or Lu.", "Our PAW files hold the 4f electrons of Tm in the core, as those of a trivalent ion, so its 4f moments and levels are left out unless a method treats that shell by name."]}, "notes": ["Tm is calculated as trivalent, with its 4f electrons held in the core, so their moment and levels are left out.", "Holding 4f in the core leaves false steps in formation energy. Beyond La's own error against measurement, our sesquioxides in plain r²SCAN are bound too weakly by 0.4 eV for each Pr, 0.2 for Nd and 0.1 for Sm, Gd or Lu, and too strongly by 0.1 for Tb to Er and 0.25 for Tm. The steps are smaller in halides and alloys. The energy above competing phases mostly cancels these steps. A frozen 4f shell overstates the lanthanides' contraction. In our r²SCAN tests against measured cells, insulators' volumes were typically 2% too large with Pr or Nd and 1 to 2% too small with Dy to Tm, against 0.5% too large with Y, La or Lu."], "structure": {"origin_choice": 2, "cell": {"a": 4.971, "b": 6.073, "c": 5.08}, "sites": [["Tm", "2a", 0.25, 0.25, 0.1557], ["Au", "2b", 0.25, 0.75, 0.1634], ["Au", "4e", 0.25, 0.5056, 0.6615]], "relaxed_in": "r²SCAN", "starting_structure": "a calculated one from the Materials Project", "before_relaxation": {"space_group": "Pmmn", "origin_choice": 2, "cell": {"a": 4.958, "b": 6.078, "c": 5.097}, "sites": [["Tm", "2a", 0.25, 0.25, 0.1543], ["Au", "2b", 0.25, 0.75, 0.1644], ["Au", "4e", 0.25, 0.5051, 0.6612]]}}, "values": {"volume_Å3_per_atom": 19.17, "density_g_per_cm3": 16.45, "band_gap_eV": 0.0, "magnetic_order_without_4f_moments": "none"}, "notes_on_the_results": {"notes": ["Relaxed TmAu₃: space group Pmmn, 8 atoms in the primitive cell, 19.17 Å³ per atom, 16.45 g/cm³", "Neighbours: Tm has 12 Au at 2.95 to 3.04 Å [anticuboctahedron]. Au1 has 8 Au (2 at 2.93, 2 at 2.95 and 4 at 3.06 Å) and 4 Tm (2 at 2.97 and 2 at 3.04 Å) [anticuboctahedron]. Au2 has 8 Au at 2.93 to 3.11 Å and 4 Tm (1 at 2.95, 1 at 3.00 and 2 at 3.04 Å) [anticuboctahedron].", "Formation energy: −0.783 eV per atom, from hcp Tm (space group P6_3/mmc; taken without spin, though weak 5d moments would lower it by about 25 meV per atom) and fcc Au (space group Fm-3m).", "Magnetism: no moments. No lower state came from starting with parallel spins. Tm's 4f moment is left out, since its 4f electrons are held in the core.", "Band gap (r²SCAN): none, so it is a metal. The density of states at the Fermi level, averaged over about 0.1 eV, is 0.32 per eV per atom."]}, "run_times": {"this_calculation": ["The learned potential PET-OMat, first guess at the structure, which DFT may not use (8 atoms): 9 s on 4 vCPUs (AMD EPYC).", "VASP, r²SCAN single point, 3 runs (8 atoms, light settings): from 1.9 min (36 k-points, spin-polarised) to 5.8 min (150 k-points, spin-polarised) on 4 vCPUs (AMD EPYC), summing to 10 min.", "VASP, r²SCAN single point (8 atoms, 300 k-points): 2.2 min on 16 vCPUs (AMD EPYC).", "The learned potential PET-OMat, finite-difference Hessian to precondition DFT's relaxation, 2 runs (8 atoms): 10 to 12 s each on 4 vCPUs (AMD EPYC).", "VASP, r²SCAN relaxation, 2 runs (8 atoms): 4.0 min (150 k-points, 3 steps) and 4.0 min (300 k-points, 2 steps) on 16 vCPUs (AMD EPYC).", "VASP, r²SCAN single point with band energies (8 atoms, 300 k-points, bands at 170 k-points): 3.0 min on 16 vCPUs (AMD EPYC).", "Together these used 4.3 vCPU-hours."]}}